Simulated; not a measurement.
{"formula": "Hg7InS6Cl5", "space_group": "P-1", "property": "relaxed structure and ground state", "method": {"name": "vdW-DF2", "program": "VASP 6.6.1", "in_general": "The crystal is relaxed with density functional theory in VASP, a plane-wave PAW code, using vdW-DF2, a nonlocal van der Waals functional, with spin. DFT starts from a learned potential's guess (PET-MAD or PET-OMat) where that lies near the starting structure, and from the starting structure too where the guess goes far. A few collinear magnetic orders are tried wherever a moment survives, and the relaxation keeps the starting symmetry unless such an order lowers it. All this is at 0 K, for perfectly ordered crystals, without zero-point energy, spin–orbit coupling or a Hubbard U. VASP gives the energies, forces and stresses, and our own optimiser moves the atoms and the cell, with the stress corrected for the finite cutoff."}, "structure": {"cell": {"a": 7.803, "b": 10.951, "c": 14.411, "alpha": 109.69, "beta": 105.76, "gamma": 92.91}, "sites": [["Hg", "1a", 0, 0, 0], ["Hg", "1h", 0.5, 0.5, 0.5], ["Hg", "2i", 0.0315, 0.3883, 0.6632], ["Hg", "2i", 0.219, 0.3692, 0.9412], ["Hg", "2i", 0.2794, 0.1144, 0.5621], ["Hg", "2i", 0.3171, 0.7191, 0.9424], ["Hg", "2i", 0.3718, 0.9597, 0.2303], ["Hg", "2i", 0.3755, 0.4574, 0.2295], ["In", "2i", 0.1151, 0.8593, 0.6792], ["S", "2i", 0.0497, 0.5015, 0.851], ["S", "2i", 0.1318, 0.2828, 0.5082], ["S", "2i", 0.1318, 0.8352, 0.0654], ["S", "2i", 0.3636, 0.6213, 0.392], ["S", "2i", 0.364, 0.2702, 0.0698], ["S", "2i", 0.3906, 0.9267, 0.6033], ["Cl", "2i", 0.0224, 0.9251, 0.3237], ["Cl", "2i", 0.138, 0.2076, 0.2513], ["Cl", "2i", 0.2509, 0.6432, 0.6635], ["Cl", "2i", 0.3224, 0.9695, 0.8672], ["Cl", "2i", 0.4933, 0.3227, 0.8334]], "relaxed_in": "vdW-DF2", "starting_structure": "a measured one from the Crystallography Open Database", "before_relaxation": {"space_group": "P-1", "cell": {"a": 7.374, "b": 10.452, "c": 13.752, "alpha": 109.41, "beta": 105.26, "gamma": 93.75}, "sites": [["Hg", "1a", 0, 0, 0], ["Hg", "1h", 0.5, 0.5, 0.5], ["Hg", "2i", 0.0148, 0.3855, 0.6596], ["Hg", "2i", 0.2109, 0.3607, 0.9411], ["Hg", "2i", 0.2867, 0.1203, 0.5649], ["Hg", "2i", 0.3077, 0.7033, 0.9374], ["Hg", "2i", 0.3717, 0.9579, 0.2282], ["Hg", "2i", 0.3756, 0.4559, 0.2281], ["In", "2i", 0.1152, 0.8596, 0.675], ["S", "2i", 0.0421, 0.4943, 0.851], ["S", "2i", 0.1317, 0.2855, 0.5098], ["S", "2i", 0.1322, 0.8337, 0.0635], ["S", "2i", 0.3645, 0.6214, 0.3912], ["S", "2i", 0.3704, 0.2683, 0.071], ["S", "2i", 0.3945, 0.9292, 0.6024], ["Cl", "2i", 0.0248, 0.9227, 0.3256], ["Cl", "2i", 0.1414, 0.2077, 0.2518], ["Cl", "2i", 0.2512, 0.6418, 0.6649], ["Cl", "2i", 0.3202, 0.9719, 0.8652], ["Cl", "2i", 0.4873, 0.3219, 0.8307]]}}, "values": {"volume_Å3_per_atom": 29.0, "density_g_per_cm3": 5.69, "formation_energy_eV_per_atom": -0.426, "band_gap_eV": 1.04, "least_direct_gap_eV": 1.04, "magnetic_order": "none"}, "measured": ["Measured at an unlisted temperature: a = 7.374 Å, b = 10.452 Å, c = 13.752 Å, α = 109.41°, β = 105.26° and γ = 93.75° (Liu et al., Inorganic Chemistry, 2012; COD 4328966). The relaxed volume is 15.9% larger. In the measured cell, the relaxed fractional coordinates put every atom within 0.16 Å of its measured place."], "notes_on_the_results": {"notes": ["Relaxed Hg₇InS₆Cl₅: space group P-1, 38 atoms in the primitive cell, 29.00 Å³ per atom, 5.69 g/cm³", "Neighbours: Hg1, Hg2 and Hg5 have 2 S at 2.44 to 2.46 Å (173 to 180° apart) [more S from 3.66 Å]. Hg3 has 3 S (1 at 2.50, 1 at 2.53 and 1 at 2.95 Å, the nearest two 159° apart) and 1 Cl at 3.20 Å [HgS₃Cl, with angles of 81 to 159°; 1 more Cl at 3.51 Å]. Hg4 and Hg8 have 2 S at 2.45 to 2.50 Å (165 to 172° apart) and 1 Cl at 2.94 to 3.07 Å [HgS₂Cl, flat, with angles of 90 to 172°; more Cl from 3.33 Å]. Hg6 has 3 S (1 at 2.54, 1 at 2.63 and 1 at 2.77 Å) and 2 Cl at 3.27 and 3.36 Å [1 more Cl at 3.70 Å]. Hg7 has 2 S at 2.47 and 2.48 Å (177° apart) and 4 Cl at 3.23 to 3.41 Å. In has 4 Cl at 2.58 to 2.65 Å and 2 S at 2.73 and 2.83 Å [InCl₄S₂ octahedron, angles 82 to 97°]. S1 has 3 Hg (1 at 2.46, 1 at 2.53 and 1 at 2.77 Å). S2 and S6 have 2 Hg at 2.45 to 2.50 Å and 1 In at 2.73 to 2.83 Å. S3 and S5 have 3 Hg at 2.45 to 2.63 Å. S4 has 3 Hg (1 at 2.44, 1 at 2.45 and 1 at 2.95 Å, the nearest two 95° apart). Cl1, Cl2 and Cl4 have 1 In at 2.58 to 2.65 Å. Cl3 has 1 In at 2.61 Å and 1 Hg at 3.20 Å (In–Cl–Hg 122°). Cl5 has 4 Hg at 2.94 to 3.36 Å. The shortest Hg–Hg distance is 3.61 Å.", "Formation energy: −0.426 eV per atom, from fcc Hg (space group Fm-3m, not its usual form), tetragonal In (space group I4/mmm), orthorhombic S₈ (space group Fddd) and Cl₂ molecules.", "Magnetism: no moments survive from a start with parallel spins.", "Band gap (vdW-DF2): 1.04 eV, direct, at Γ. The valence bands are as high at the zone-boundary point k = (0, 0.5, −0.5), to within 0.01 eV. Here k is in the reciprocal axes of the conventional cell."]}, "run_times": {"this_calculation": ["The learned potential PET-MAD, first guess at the structure, which DFT may not use (38 atoms): 15 s on 4 vCPUs (AMD EPYC).", "VASP, vdW-DF2 single point (38 atoms, 6 k-points, spin-polarised, light settings): 7.1 min on 32 vCPUs (AMD EPYC).", "The learned potential PET-OMat, finite-difference Hessian to precondition DFT's relaxation, 2 runs (38 atoms): 17 to 19 s each on 4 vCPUs (AMD EPYC).", "VASP, vdW-DF2 relaxation, 2 runs (38 atoms): 28 min (6 k-points, 7 steps) and 45 min (24 k-points, 3 steps) on 32 vCPUs (AMD EPYC).", "VASP, vdW-DF2 single point with band energies (38 atoms, 12 k-points, bands at 103 k-points): 71 min on 32 vCPUs (AMD EPYC).", "Together these used 81 vCPU-hours."]}}